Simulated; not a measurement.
{"formula": "C6H9NO6", "space_group": "Cc", "property": "electric field gradients and quadrupole couplings", "method": {"name": "r²SCAN+rVV10", "program": "dft", "known_error": "In our tests on 74 crystals, 83 quadrupole couplings of various elements lay typically 10% from the measured ones, and within 25% four times in five, though small ones can be far off."}, "notes": ["The gradients are for atoms at rest. Vzz is the tensor's principal value of largest size. A coupling is the size of eQVzz/h, for the isotope's tabulated quadrupole moment Q (Stone, IAEA, INDC(NDS)-0833, 2021). A site's number counts its element's sites in the structure's order.", "Our tests had no ²H, and no ¹⁴N in a molecule. Where water or a CH₃, NH₃ or NH₄ group turns, a measured coupling is an average, and can be far smaller.", "The remaining notes are on the crystal's structure and ground state.", "In a crystal of molecules, the gap in r²SCAN+rVV10 was typically 35 to 45% narrower than by G₀W₀ in our tests."], "values": {"sites": {"C1": {"Vzz_1e21_V_per_m2": 3.65, "asymmetry": 0.65}, "C2": {"Vzz_1e21_V_per_m2": 4.25, "asymmetry": 0.19}, "C3": {"Vzz_1e21_V_per_m2": 3.96, "asymmetry": 0.3}, "C4": {"Vzz_1e21_V_per_m2": 3.73, "asymmetry": 0.61}, "C5": {"Vzz_1e21_V_per_m2": 3.98, "asymmetry": 0.25}, "C6": {"Vzz_1e21_V_per_m2": 3.76, "asymmetry": 0.21}, "H1": {"Vzz_1e21_V_per_m2": 2.59, "asymmetry": 0.1, "isotope": "2H", "quadrupole_coupling_size_MHz": 0.179, "highest_NQR_line_MHz": 0.139}, "H2": {"Vzz_1e21_V_per_m2": 2.74, "asymmetry": 0.1, "isotope": "2H", "quadrupole_coupling_size_MHz": 0.19, "highest_NQR_line_MHz": 0.147}, "H3": {"Vzz_1e21_V_per_m2": 2.7, "asymmetry": 0.05, "isotope": "2H", "quadrupole_coupling_size_MHz": 0.186, "highest_NQR_line_MHz": 0.142}, "H4": {"Vzz_1e21_V_per_m2": 1.29, "asymmetry": 0.21, "isotope": "2H", "quadrupole_coupling_size_MHz": 0.089, "highest_NQR_line_MHz": 0.071}, "H5": {"Vzz_1e21_V_per_m2": 1.73, "asymmetry": 0.19, "isotope": "2H", "quadrupole_coupling_size_MHz": 0.12, "highest_NQR_line_MHz": 0.095}, "H6": {"Vzz_1e21_V_per_m2": 2.53, "asymmetry": 0.1, "isotope": "2H", "quadrupole_coupling_size_MHz": 0.175, "highest_NQR_line_MHz": 0.136}, "H7": {"Vzz_1e21_V_per_m2": 2.66, "asymmetry": 0.11, "isotope": "2H", "quadrupole_coupling_size_MHz": 0.184, "highest_NQR_line_MHz": 0.143}, "H8": {"Vzz_1e21_V_per_m2": 2.63, "asymmetry": 0.12, "isotope": "2H", "quadrupole_coupling_size_MHz": 0.182, "highest_NQR_line_MHz": 0.142}, "H9": {"Vzz_1e21_V_per_m2": 2.62, "asymmetry": 0.08, "isotope": "2H", "quadrupole_coupling_size_MHz": 0.181, "highest_NQR_line_MHz": 0.139}, "O1": {"Vzz_1e21_V_per_m2": 12.1, "asymmetry": 0.13, "isotope": "17O", "quadrupole_coupling_size_MHz": 7.49, "highest_NQR_line_MHz": 2.24}, "O2": {"Vzz_1e21_V_per_m2": 11.7, "asymmetry": 0.18, "isotope": "17O", "quadrupole_coupling_size_MHz": 7.25, "highest_NQR_line_MHz": 2.16}, "O3": {"Vzz_1e21_V_per_m2": -11.1, "asymmetry": 0.76, "isotope": "17O", "quadrupole_coupling_size_MHz": 6.87, "highest_NQR_line_MHz": 1.89}, "O4": {"Vzz_1e21_V_per_m2": -14.7, "asymmetry": 0.13, "isotope": "17O", "quadrupole_coupling_size_MHz": 9.12, "highest_NQR_line_MHz": 2.73}, "O5": {"Vzz_1e21_V_per_m2": -14.1, "asymmetry": 0.11, "isotope": "17O", "quadrupole_coupling_size_MHz": 8.73, "highest_NQR_line_MHz": 2.61}, "O6": {"Vzz_1e21_V_per_m2": -11.6, "asymmetry": 0.64, "isotope": "17O", "quadrupole_coupling_size_MHz": 7.19, "highest_NQR_line_MHz": 2.02}, "N": {"Vzz_1e21_V_per_m2": -2.5, "asymmetry": 0.17, "Vzz_axis": "towards a neighbouring H", "isotope": "14N", "quadrupole_coupling_size_MHz": 1.23, "highest_NQR_line_MHz": 0.978}}}, "structure": {"cell": {"a": 7.758, "b": 18.551, "c": 6.379, "beta": 127.77}, "sites": [["C", "4a", 0, 0.051, 0], ["C", "4a", -0.0124, 0.3421, 0.1677], ["C", "4a", 0.1729, 0.3676, 0.9638], ["C", "4a", 0.2173, 0.2886, 0.9587], ["C", "4a", 0.375, 0.3807, 0.4514], ["C", "4a", 0.3792, 0.1102, 0.7496], ["H", "4a", 0.0164, 0.382, 0.7771], ["H", "4a", 0.0614, 0.2951, 0.2952], ["H", "4a", 0.1143, 0.4378, 0.1623], ["H", "4a", 0.2247, 0.2154, 0.7507], ["H", "4a", 0.2882, 0.0089, 0.2502], ["H", "4a", 0.3, 0.4012, 0.9887], ["H", "4a", 0.3463, 0.3779, 0.5987], ["H", "4a", 0.3666, 0.1756, 0.4642], ["H", "4a", 0.4637, 0.3329, 0.4671], ["O", "4a", 0.2023, 0.0563, 0.2118], ["O", "4a", 0.2118, 0.2721, 0.7554], ["O", "4a", 0.2307, 0.138, 0.7475], ["O", "4a", 0.2523, 0.2459, 0.1262], ["O", "4a", 0.4138, 0.4986, 0.8561], ["O", "4a", 0.4458, 0.0463, 0.8107], ["N", "4a", 0.1596, 0.3842, 0.1826]], "relaxed_in": "r²SCAN+rVV10", "starting_structure": "a measured one from the Crystallography Open Database"}, "ground_state": {"method": "r²SCAN+rVV10", "program": "dft", "energy_above_hull_meV_per_atom": 154, "magnetic_order": "none"}, "notes_on_the_results": {"notes": ["By Löwdin's projections, N's p orbital along the axis of Vzz holds 1.37 electrons, and the two across it 1.22 each on average. These counts move charge from anions to cations, so they compare only between sites with like neighbours, and to about 0.03 electron. In our tests an imbalance of under 0.2 electron followed the gradient poorly."]}, "run_times": {"this_property": ["r²SCAN+rVV10 single point with electric field gradients (44 atoms, 96 k-points): 16 s on 16 vCPUs (AMD EPYC).", "r²SCAN+rVV10 single point (44 atoms, 96 k-points): 32 s on 16 vCPUs (AMD EPYC).", "Together these used 13 vCPU-minutes."]}}